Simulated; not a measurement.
{"formula": "NbO2", "space_group": "I4_1/a", "property": "the elastic constants, and the bulk, shear and Young's moduli", "method": {"name": "small strains, starting from the crystal as relaxed in revPBE+D3", "program": "our DFT code", "run_in": "revPBE+D3", "as_run": ["Our DFT code strained the relaxed crystal, in revPBE+D3."], "in_general": "The cell is strained slightly along each independent direction, its atoms are relaxed, and the elastic constants are read from the stresses, in the ground state's own method and magnetic order. The moduli are Hill's means for a dense polycrystal at 0 K. They say how a perfect crystal gives at first, and nothing of when it yields or breaks. Our DFT code, VASP or ABINIT gives the forces and stresses, and our own scripts fit the constants to them. Outside our DFT code they also relax the atoms, and they correct VASP's stress for its cutoff."}, "notes": ["Our DFT code strained the relaxed crystal, in revPBE+D3."], "structure": {"origin_choice": 2, "cell": {"a": 13.694, "c": 6.012}, "sites": [["Nb", "16f", 0.113, 0.1235, 0.4735], ["Nb", "16f", 0.125, 0.3839, 0.2201], ["O", "16f", 0.013, 0.3736, -0.0144], ["O", "16f", 0.0269, 0.3763, 0.5055], ["O", "16f", 0.1249, 0.0235, 0.7482], ["O", "16f", 0.1254, 0.0127, 0.2569]], "relaxed_in": "revPBE+D3", "starting_structure": "a measured one from the Crystallography Open Database"}, "values": {"bulk_modulus_in_GPa": 220, "shear_modulus_in_GPa": 81, "Young's_modulus_in_GPa": 216}, "notes_on_the_results": {"notes": ["Elastic constants in GPa (atoms relaxed under strains of about 1%, x along a and y in the plane of a and b): C₁₁ = 366, C₁₂ = 111, C₁₃ = 166, C₃₃ = 367, C₄₄ = 83.3, C₆₆ = 43.1, C₁₆ = −0.8.", "A polycrystal, by Hill's mean: bulk modulus 220 GPa, shear modulus 80.7 GPa, Young's modulus 216 GPa, Poisson's ratio 0.34."]}, "run_times": {"this_calculation": ["Our DFT code, revPBE+D3 relaxation in a fixed cell for the elastic constants, 5 runs (48 atoms, 160 k-points): from 36 s (2 steps) to 9.9 min (8 steps) on 16 vCPUs, summing to 26 min.", "Our DFT code, revPBE+D3 single point for the elastic constants (48 atoms, 160 k-points): 13 s on 16 vCPUs (AMD EPYC).", "Together these used 7.0 vCPU-hours."]}}